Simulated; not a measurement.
{"material": "amorphous SiO₂/largely crystalline HfO₂ with an oxide layer of 75% Lu and 25% Sn", "family": "dipole layers between amorphous silica and largely crystalline hafnia", "design": {"dopant": "Sn", "codopant": "Lu", "share": 75}, "added_cations_1e14_per_cm2": {"Lu": 5.44, "Sn": 1.81}, "method": "Learned potentials made this structure. NEP89 quenched the two films, and PET-MAD relaxed them, and then, with every mass set to 25 u, melted the middle of the stack at 5000 K, held it at 3200 K for 4.5 ps, cooled it to 1400 K in 9 ps and then to 100 K, and relaxed it. r²SCAN at 500 eV (PAW, Γ point, dipole correction) then relaxed it for up to 12 steps, towards 0.12 eV/Å. Atoms tagged 0 stayed where the potentials put them, and those tagged 2 moved as one body. The undoped stacks' and crystalline oxides' values were calculated beforehand in the DFT code, with the same PAW files. A threshold shift is the vacuum step of a blank, which is the same stack with a layer of HfO₂, less this stack's.", "check_against_measurements": "This method missed its check: for six elements, differences between mean shifts were 0.32 V off, where 0.25 was allowed and predicting no change gives 0.44. That supports a large change's direction, and not its size. The other quantities are unchecked. No measured shift was compared for Lu. No measured shift was compared for Sn.", "limits": "There is no silicon channel, gate metal or fixed charge, and the layer was put at the interface by hand. The potentials have no explicit long-range electrostatics. PET-MAD's energies favour large dipoles more than r²SCAN's do, so it probably exaggerates differences between layers. The slab's free faces can set its gap. The melt's height is fixed by an assumed volume for each oxide, which the added thickness mostly repeats.", "note": "This is one small glass. Its step scatters from glass to glass by 0.6 to 1.2 V, depending on the layer, so only the mean of many is a prediction. A state's shares are as the DFT code divides it among the atoms, and another division would give other shares.", "zero_of_the_shifts": "The blank only adds HfO₂ to HfO₂, which should shift nothing, yet its vacuum step lies 0.26 ± 0.05 V from that of the stack with no layer, for an unknown cause. So the zero of these shifts is unsure by about that much, and those from the blank were mostly more negative than the measured ones.", "threshold_shift_of_all_cells_V": {"mean": -0.332, "standard_error": 0.072, "cells": 120, "mean_from_the_stack_with_no_layer": -0.061}, "r2SCAN": {"vacuum_step_hafnia_less_silica_eV": -0.782, "slab_gap_eV": 4.012, "highest_filled_state_shares": {"O": 0.88, "Si": 0.03, "Hf": 0.0, "Lu": 0.08, "Sn": 0.0}, "lowest_empty_state_shares": {"O": 0.55, "Si": 0.02, "Hf": 0.2, "Lu": 0.03, "Sn": 0.2}, "threshold_shift_V": -0.738, "largest_force_left_eV_per_angstrom": 0.077, "dopants": {"Lu": {"effective_coordination_number": 5.31, "oxygen_bond_angstrom": 2.198, "share_of_its_oxygens_on_Si": 0.41, "share_of_its_oxygens_on_Hf": 0.62}, "Sn": {"effective_coordination_number": 5.27, "oxygen_bond_angstrom": 2.047, "share_of_its_oxygens_on_Si": 0.27, "share_of_its_oxygens_on_Hf": 0.73}}, "Si_O_Si_bridges": 42, "oxygens_on_one_Si": 12, "O_O_bonds": 0}, "structure_from_the_learned_potentials": {"cell_angstrom": [10.5, 10.5, 29.0], "elements": "O Si O Si O O O Si O O Si Si O O Si Si O Si O Si O O O O O O Si O O Si Si O Si O O O O O O O O O Si O Si Si Si Si O O O O O O O O Si Si O O O O Si Si O O Si O O O O Si O O Hf O Hf O O O O O O O Hf Hf O Hf O O O O O O O O O O O Hf O Hf O O O Hf Hf O Hf O Hf O O O O Hf O O O O O Hf Hf Hf O Hf O Hf O O O O O Hf Hf O Hf Hf Hf O Hf O Hf O O O Lu Lu O Sn Sn O Lu O Lu O O O O O Lu O O O Lu", "tags": "100110101110011100010110001110011100100000011001011110001000101100111110121121111111111222122111222222212111222122212121222111112221211222211122111111111111111111111", "positions_angstrom": [[6.002, 0.559, 12.121], [8.084, 5.656, 6.697], [2.458, 1.23, 7.893], [2.779, 2.459, 14.008], [4.036, 6.525, 10.167], [4.621, 7.228, 5.602], [2.45, 3.083, 9.948], [8.967, 0.831, 7.281], [3.251, 8.665, 12.002], [6.118, 8.3, 10.873], [2.392, 1.917, 11.084], [7.81, 8.662, 6.898], [7.625, 8.585, 8.531], [7.864, 3.908, 13.116], [3.236, 7.064, 11.522], [6.653, 9.263, 9.649], [8.011, 5.58, 8.325], [2.859, 3.557, 5.864], [8.404, 7.239, 6.37], [8.678, 3.015, 14.252], [5.014, 1.647, 7.339], [8.759, 5.035, 10.776], [7.454, 2.048, 14.766], [6.356, 9.006, 6.266], [0.539, 3.223, 8.061], [4.599, 8.04, 8.065], [5.35, 1.812, 11.338], [9.678, 5.789, 13.168], [1.456, 5.397, 15.483], [5.016, 5.669, 6.016], [3.93, 6.607, 8.491], [8.72, 7.532, 10.452], [1.23, 7.372, 9.316], [3.249, 6.319, 12.946], [9.648, 1.973, 6.332], [4.716, 5.544, 7.594], [1.274, 0.928, 10.402], [10.43, 6.488, 9.049], [6.643, 5.344, 5.932], [5.637, 10.237, 8.855], [2.336, 6.854, 8.249], [2.965, 3.714, 7.475], [6.07, 1.26, 8.486], [10.306, 2.794, 17.956], [6.762, 7.866, 12.357], [10.417, 3.417, 6.542], [4.815, 8.59, 6.536], [8.746, 9.005, 11.136], [9.85, 0.458, 8.575], [7.847, 10.106, 10.39], [1.32, 0.132, 13.226], [2.097, 2.596, 12.502], [1.641, 7.132, 10.904], [3.967, 4.629, 5.269], [7.546, 1.38, 7.839], [0.984, 8.976, 9.141], [0.422, 1.125, 14.153], [3.644, 0.997, 6.751], [3.87, 9.921, 6.321], [9.304, 4.615, 6.312], [3.801, 1.123, 11.145], [1.226, 3.705, 5.56], [8.934, 6.136, 9.593], [8.396, 5.273, 12.36], [8.76, 9.914, 6.493], [3.258, 1.998, 5.504], [0.342, 10.341, 9.7], [5.821, 8.307, 13.572], [5.95, 2.112, 9.836], [9.086, 4.062, 15.453], [10.226, 9.637, 11.135], [2.073, 2.758, 8.427], [3.556, 5.019, 17.021], [3.144, 9.186, 21.909], [8.03, 9.099, 18.563], [8.468, 5.384, 19.51], [1.391, 8.072, 22.195], [3.456, 10.2, 18.55], [3.447, 3.855, 14.44], [1.147, 0.291, 19.432], [3.021, 7.692, 18.116], [5.341, 2.547, 16.299], [4.977, 2.277, 19.773], [3.997, 1.401, 14.044], [1.593, 9.132, 18.437], [3.155, 6.415, 19.647], [5.528, 5.432, 14.869], [10.142, 0.159, 23.298], [8.39, 4.256, 23.724], [4.889, 4.256, 23.731], [4.719, 5.142, 19.597], [8.393, 1.451, 23.673], [1.394, 9.51, 23.722], [6.22, 10.13, 18.756], [10.08, 5.605, 17.416], [1.319, 7.831, 20.077], [10.141, 9.186, 21.908], [8.39, 9.508, 23.724], [4.891, 6.699, 23.674], [3.143, 5.406, 23.3], [10.138, 1.409, 21.713], [3.144, 0.156, 23.3], [1.388, 6.7, 23.667], [1.404, 2.655, 20.174], [1.387, 1.452, 23.67], [10.173, 1.69, 19.587], [10.135, 6.528, 19.342], [2.975, 2.714, 18.055], [6.642, 0.157, 23.3], [3.144, 3.936, 21.909], [8.39, 2.821, 22.198], [9.987, 8.298, 18.104], [6.638, 3.937, 21.91], [3.143, 1.41, 21.718], [4.892, 9.507, 23.727], [2.97, 1.444, 19.533], [6.636, 6.66, 21.718], [1.518, 2.048, 14.98], [6.639, 9.188, 21.908], [8.275, 7.787, 20.062], [10.141, 6.659, 21.714], [8.39, 8.072, 22.198], [6.64, 5.405, 23.302], [3.502, 5.864, 15.076], [6.523, 4.886, 17.868], [9.926, 9.026, 15.925], [4.922, 7.737, 19.942], [4.755, 8.793, 17.754], [1.394, 4.258, 23.724], [3.143, 6.66, 21.716], [4.895, 1.45, 23.676], [1.436, 5.4, 19.231], [8.393, 6.698, 23.668], [6.864, 1.343, 19.633], [6.535, 6.249, 19.475], [10.142, 3.934, 21.908], [4.891, 8.069, 22.199], [1.393, 2.821, 22.196], [10.142, 5.406, 23.297], [6.559, 7.636, 17.845], [4.81, 3.726, 17.849], [5.459, 9.901, 16.086], [4.89, 2.819, 22.2], [6.64, 1.411, 21.716], [7.103, 6.289, 12.438], [8.158, 9.931, 16.693], [1.127, 8.655, 12.727], [5.587, 3.389, 14.18], [9.872, 0.203, 14.92], [10.076, 5.968, 15.163], [6.689, 0.942, 16.322], [8.18, 8.7, 12.604], [4.515, 10.072, 13.127], [8.603, 7.281, 15.622], [6.406, 7.259, 15.482], [7.351, 2.084, 17.83], [4.341, 7.553, 15.985], [9.903, 2.269, 13.516], [8.387, 2.696, 20.102], [8.671, 0.19, 19.565], [1.438, 4.202, 17.398], [0.406, 7.875, 14.509], [1.19, 9.548, 16.606], [5.275, 3.174, 12.13], [8.525, 4.035, 17.784]]}, "structure_after_r2SCAN": {"cell_angstrom": [10.5, 10.5, 29.0], "elements": "O Si O Si O O O Si O O Si Si O O Si Si O Si O Si O O O O O O Si O O Si Si O Si O O O O O O O O O Si O Si Si Si Si O O O O O O O O Si Si O O O O Si Si O O Si O O O O Si O O Hf O Hf O O O O O O O Hf Hf O Hf O O O O O O O O O O O Hf O Hf O O O Hf Hf O Hf O Hf O O O O Hf O O O O O Hf Hf Hf O Hf O Hf O O O O O Hf Hf O Hf Hf Hf O Hf O Hf O O O Lu Lu O Sn Sn O Lu O Lu O O O O O Lu O O O Lu", "tags": "100110101110011100010110001110011100100000011001011110001000101100111110121121111111111222122111222222212111222122212121222111112221211222211122111111111111111111111", "positions_angstrom": [[5.823, 0.462, 12.172], [8.084, 5.656, 6.697], [2.458, 1.23, 7.893], [2.618, 2.355, 13.973], [4.045, 6.492, 10.152], [4.621, 7.228, 5.602], [2.405, 3.115, 9.942], [8.967, 0.831, 7.281], [3.302, 8.557, 12.086], [6.114, 8.216, 10.802], [2.343, 1.915, 11.039], [7.81, 8.662, 6.898], [7.625, 8.585, 8.531], [7.711, 3.744, 12.871], [3.239, 7.0, 11.506], [6.634, 9.25, 9.642], [8.011, 5.58, 8.325], [2.859, 3.557, 5.864], [8.404, 7.239, 6.37], [8.522, 2.867, 14.007], [5.014, 1.647, 7.339], [8.759, 4.925, 10.644], [7.307, 1.889, 14.501], [6.356, 9.006, 6.266], [0.539, 3.223, 8.061], [4.599, 8.04, 8.065], [5.208, 1.682, 11.302], [9.633, 5.541, 13.003], [1.339, 5.293, 15.278], [5.016, 5.669, 6.016], [3.93, 6.607, 8.491], [8.712, 7.486, 10.445], [1.226, 7.375, 9.298], [3.187, 6.153, 12.863], [9.648, 1.973, 6.332], [4.716, 5.544, 7.594], [1.186, 0.961, 10.381], [10.43, 6.488, 9.049], [6.643, 5.344, 5.932], [5.637, 10.237, 8.855], [2.336, 6.854, 8.249], [2.965, 3.714, 7.475], [6.07, 1.26, 8.486], [10.144, 2.647, 17.602], [6.755, 7.739, 12.262], [10.417, 3.417, 6.542], [4.815, 8.59, 6.536], [8.717, 8.962, 11.129], [9.85, 0.458, 8.575], [7.809, 10.08, 10.42], [1.268, 0.106, 13.124], [2.021, 2.58, 12.455], [1.661, 7.136, 10.87], [3.967, 4.629, 5.269], [7.546, 1.38, 7.839], [0.984, 8.976, 9.141], [0.272, 1.049, 13.987], [3.644, 0.997, 6.751], [3.87, 9.921, 6.321], [9.304, 4.615, 6.312], [3.697, 1.06, 10.953], [1.226, 3.705, 5.56], [8.942, 6.113, 9.57], [8.327, 5.104, 12.199], [8.76, 9.914, 6.493], [3.258, 1.998, 5.504], [0.314, 10.333, 9.699], [5.807, 8.074, 13.487], [5.96, 2.042, 9.873], [8.897, 3.917, 15.214], [10.193, 9.602, 11.111], [2.073, 2.758, 8.427], [3.361, 5.053, 17.022], [2.967, 9.068, 21.508], [7.87, 8.974, 18.2], [8.31, 5.267, 19.198], [1.214, 7.954, 21.794], [3.276, 10.091, 18.159], [3.295, 3.715, 14.494], [0.97, 0.167, 19.035], [2.841, 7.598, 17.74], [5.24, 2.401, 16.163], [4.815, 2.182, 19.39], [3.833, 1.314, 13.992], [1.419, 9.01, 18.05], [3.001, 6.238, 19.198], [5.356, 5.222, 14.744], [9.965, 0.041, 22.897], [8.214, 4.139, 23.323], [4.712, 4.138, 23.33], [4.626, 5.007, 19.378], [8.216, 1.333, 23.272], [1.217, 9.393, 23.32], [6.05, 10.063, 18.292], [9.917, 5.474, 17.114], [1.141, 7.713, 19.681], [9.964, 9.068, 21.507], [8.213, 9.39, 23.322], [4.714, 6.581, 23.273], [2.966, 5.288, 22.899], [9.962, 1.291, 21.312], [2.967, 0.038, 22.899], [1.212, 6.582, 23.266], [1.22, 2.524, 19.771], [1.21, 1.334, 23.269], [9.993, 1.536, 19.209], [9.974, 6.412, 19.012], [2.824, 2.575, 17.678], [6.465, 0.039, 22.899], [2.967, 3.819, 21.508], [8.213, 2.703, 21.797], [9.812, 8.202, 17.735], [6.461, 3.82, 21.509], [2.966, 1.292, 21.317], [4.715, 9.389, 23.326], [2.78, 1.309, 19.146], [6.459, 6.542, 21.317], [1.304, 1.98, 14.892], [6.462, 9.07, 21.507], [8.096, 7.663, 19.687], [9.964, 6.541, 21.312], [8.213, 7.954, 21.796], [6.463, 5.288, 22.901], [3.354, 5.744, 14.918], [6.366, 4.792, 17.526], [9.754, 8.886, 15.588], [4.742, 7.637, 19.522], [4.575, 8.682, 17.411], [1.217, 4.14, 23.322], [2.966, 6.542, 21.315], [4.718, 1.332, 23.275], [1.237, 5.258, 18.96], [8.216, 6.58, 23.266], [6.707, 1.221, 19.254], [6.398, 6.134, 19.149], [9.966, 3.817, 21.507], [4.714, 7.952, 21.798], [1.216, 2.703, 21.795], [9.966, 5.288, 22.896], [6.408, 7.529, 17.519], [4.643, 3.633, 17.641], [5.237, 9.855, 15.65], [4.714, 2.701, 21.799], [6.463, 1.294, 21.315], [7.083, 6.161, 12.297], [7.948, 9.75, 16.319], [1.15, 8.638, 12.624], [5.429, 3.215, 14.052], [9.677, 0.1, 14.646], [9.96, 5.812, 14.95], [6.551, 0.792, 16.039], [8.138, 8.609, 12.579], [4.533, 9.895, 13.413], [8.484, 7.116, 15.348], [6.329, 6.959, 15.32], [7.349, 1.897, 17.479], [4.235, 7.465, 15.691], [9.783, 2.172, 13.285], [8.212, 2.588, 19.706], [8.469, 0.04, 19.252], [1.272, 4.036, 17.129], [0.277, 7.717, 14.249], [1.035, 9.44, 16.217], [5.033, 3.071, 12.041], [8.361, 3.887, 17.495]]}, "run_times": ["melt and quench of 2 cells with the learned potential PET-MAD, 64 runs (165 atoms): 3,863 to 7,156 s each on 4 vCPUs (AMD EPYC).", "r²SCAN relaxation, 128 runs (165 atoms): 141 to 1,082 s each on 16 vCPUs (AMD EPYC, Intel Xeon).", "HSE06 single point, 4 runs (165 atoms): 471 to 678 s each on 16 vCPUs (AMD EPYC)."]}